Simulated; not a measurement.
{"formula": "LiCa2PuO6", "space_group": "P2_1/c", "property": "refractive index and optical absorption", "method": {"name": "r²SCAN by independent particles, moved to HSE06's gap, without excitons, local fields, phonons or spin–orbit coupling", "program": "dft", "known_error": "We have no test on magnets, and in our tests on 54 other crystals with direct gaps over 1.2 eV, it missed the refractive index measured below the gap by 3% on average."}, "notes": ["In a magnet one shift for all transitions is crude, and those within an ion's own shell, which colour many such crystals, are missing. With Pu, spin–orbit coupling could lower the edge by anything from almost nothing to about 1.2 eV, and no value from this spectrum is corrected for that. If p, d or f levels of Pu form a band edge, spin–orbit coupling mixes them, which can brighten a weak or forbidden transition, though not one that parity forbids. r²SCAN misplaces the f levels of Pu, so the transitions from or to them are unreliable.", "Spin–orbit coupling, which is left out, splits a partly filled f shell, and may change the gap and this spectrum markedly.", "The onsets share the error of HSE06's gap. We have no test on such magnets, and in our tests on four magnetic dioxides of actinides HSE06 missed the measured gap by 0.3 eV on average.", "Coordinates of k are in the reciprocal axes of the conventional cell.", "The remaining notes are on the crystal's structure and ground state.", "A partly filled 5f shell has several states in r²SCAN, and a calculation can end in one that is up to 0.1 eV per atom above the lowest, with another gap and another ranking of the magnetic orders.", "r²SCAN puts the filled 5f levels of plutonium too high and the empty ones too low, so the real gap may be much wider than r²SCAN's, as it was by 1.5 to 2 eV in our tests of three dioxides.", "With spin–orbit coupling a gap in r²SCAN is usually too narrow, so it needn't be nearer the real one than the gap without.", "r²SCAN can choose the wrong magnetic order, or give one to a crystal that really has none."], "caution": "The crystal's structure or ground state is in some doubt; see the notes after the results.", "structure": {"cell": {"a": 5.534, "b": 5.73, "c": 9.533, "beta": 123.83}, "sites": [["Li", "2a", 0, 0, 0], ["Ca", "4e", 0.2219, 0.0599, 0.743], ["Pu", "2d", 0.5, 0, 0.5], ["O", "4e", 0.1594, 0.1912, 0.4502], ["O", "4e", 0.2474, 0.7163, 0.4339], ["O", "4e", 0.3765, 0.046, 0.2626]], "relaxed_in": "r²SCAN", "starting_structure": "a calculated one from the Alexandria database"}, "values": {"refractive_index_at_long_wavelengths": 2.13, "electronic_permittivity": 4.53, "refractive_index_at_589_nm": 2.22, "refractive_index_at_589_nm_by_polarisation": {"at 4° from c": 2.21, "along b": 2.22, "nearly perpendicular to the bc plane": 2.24}, "birefringence_at_long_wavelengths": 0.027, "birefringence_at_589_nm": 0.031, "abbe_number": 15, "onset_of_direct_absorption_at_1_per_μm_eV": 3.5, "onset_above_band_gap_eV": 0.34, "onset_of_direct_absorption_at_10_per_μm_eV": 3.67, "direct_absorption_at_589_nm_per_μm": 0, "efficiency_of_an_ideal_solar_cell_0.5_μm_thick_by_direct_absorption_percent": 1.3}, "ground_state": {"method": "r²SCAN", "program": "dft", "energy_above_hull_meV_per_atom": 0, "magnetic_order": "ferromagnetic", "kind_of_order_is_decided_in_this_method": false}, "notes_on_the_results": {"notes": ["Every transition is moved up by 1.19 eV, which makes the least direct gap 3.33 eV, as in HSE06. The band gap in HSE06 is 3.16 eV, and without a phonon or the flip of a spin nothing is absorbed between the two.", "The transition across r²SCAN's least direct gap, at the zone-boundary point k = (0.5, 0, 0), is forbidden or nearly so: its Kane energy 2|p|²/m is under 0.01 eV. The first transition at that point whose mean Kane energy is 1 eV or more lies 2.83 eV higher.", "The polarisations' onsets lie close together: their spread, from where one reaches 1 per μm to where all do, is 0.05 eV.", "Up to 10 eV, the mean ε₂, smoothed by 0.1 eV, has peaks of 4.7 at 4.3 eV, 5.9 at 6.3 eV and 6.6 at 7.1 eV.", "Sunlight (AM1.5G) offers 1.2 mA/cm² above the band gap of 3.16 eV, of which a film 500 nm thick on a mirror, with no reflection at its front, absorbs 0.5 by direct transitions. With only the radiative loss of a perfect absorber with that gap, a film's efficiency would be 1.3%.", "The remaining notes are on the crystal's structure and ground state.", "The ground state's moments on plutonium are the spins alone, without the orbital moments that spin–orbit coupling brings. The real moments on plutonium, and their order, may be quite different, or they may vanish.", "The magnetic order is undecided, since the lowest states are too close to rank with confidence.", "The gap depends on the order: in r²SCAN and on the same k-points, another state, with opposed spins and no net moment, has a gap that is 0.10 eV wider."]}, "run_times": {"this_property": ["HSE06 single point with band energies, 2 runs (20 atoms, 36 k-points, bands at 9 k-points, spin-polarised): 4.1 to 4.8 min each on 16 vCPUs (AMD EPYC).", "PBEsol+U single point, 2 runs (20 atoms, 12 k-points, spin-polarised): 22 s each on 4 vCPUs (Intel Xeon).", "PBEsol+U search for the lowest filling of the orbitals (20 atoms, 12 k-points, spin-polarised, light settings): 2.3 min on 4 vCPUs (Intel Xeon).", "r²SCAN single point with independent-particle optics, 2 runs (20 atoms, 160 k-points, spin-polarised): 46 s (1 k-point for the optics, 72 empty bands) and 7.1 min (101 empty bands, k·p interpolation between the k-points) on 16 vCPUs (AMD EPYC).", "Together these used 4.7 vCPU-hours."]}}